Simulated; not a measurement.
{"formula": "Ag2HfF6", "space_group": "P-62m", "property": "relaxed structure and formation energy", "method": {"name": "r²SCAN", "program": "dft", "known_error": "On oxides and halides in our tests, it missed measured formation enthalpies by 0.07 eV per atom and volumes by 1% on average. Its competing phases and elements may have used any of our builds. Put on one zero, their energies agreed within 0.13 meV per atom in nine of ten, but about one magnetic run in fifty ended in another state."}, "notes": ["A learned potential took the relaxation's first steps, and DFT finished it. No distortion of lower symmetry was looked for, except any that an order of spins or orbitals brings, so the crystal may be unstable against one.", "The values with spin–orbit coupling rest on a further run, with no atom moved. All the others leave it out.", "The hull is built from a list of measured and predicted phases of these elements, in the same method. Most of those were relaxed by a learned potential and then loosely by DFT, which in a few left the potential's cell as it was.", "In our tests the cohesive energies of 22 transition metals missed by 0.4 eV per atom on average, and a compound carries its elements' errors in proportion.", "A label such as F1 counts that element's sites, in the structure's order.", "The formation energy is relative to fcc Ag, hcp Hf and F₂ molecules.", "r²SCAN puts Cu's and Ag's filled d levels too high, so such a compound's gap is typically 1 to 2 eV too narrow, and can close.", "With spin–orbit coupling a gap in r²SCAN is usually too narrow, so it needn't be nearer the real one than the gap without."], "structure": {"cell": {"a": 6.143, "c": 3.411}, "sites": [["Ag", "2c", "1/3", "2/3", 0], ["Hf", "1b", 0, 0, 0.5], ["F", "3f", 0.2279, 0, 0], ["F", "3g", 0.664, 0, 0.5]], "relaxed_in": "r²SCAN", "before_relaxation": {"source": "a calculated one, made by putting other elements into a structure from the Materials Project or the Crystallography Open Database and relaxing it with the learned potential PET-OMat", "space_group": "P-62m", "cell": {"a": 6.243, "c": 3.475}, "sites": [["Ag", "2c", "1/3", "2/3", 0], ["Hf", "1b", 0, 0, 0.5], ["F", "3f", 0.2261, 0, 0], ["F", "3g", 0.6696, 0, 0.5]]}}, "values": {"formation_energy_eV_per_atom": -2.798, "energy_above_hull_meV_per_atom": 15, "cohesive_energy_eV_per_atom": 4.73, "band_gap_eV": 3.02, "gap_is_direct": false, "least_direct_gap_eV": 3.05, "density_g_per_cm3": 7.57, "volume_Å3_per_atom": 12.39, "magnetic_order": "none", "formation_energy_with_spin_orbit_eV_per_atom": -2.793, "band_gap_with_spin_orbit_eV": 2.81, "least_direct_gap_with_spin_orbit_eV": 2.85, "dimensions_of_bonding": 3, "is_polar": false, "nearest_neighbours_Å": {"Hf–F": 2.06, "Ag–F": 2.44}, "neighbours": {"Ag": "9 F (3 at 2.44 and 6 at 2.66 Å)", "Hf": "9 F (3 at 2.06 and 6 at 2.21 Å) [HfF₉ tricapped trigonal prism]", "F1": "2 Hf at 2.21 Å (101° apart) and 2 Ag at 2.44 Å", "F2": "1 Hf at 2.06 Å and 4 Ag at 2.66 Å"}, "shortest_distances_of_other_pairs_Å": {"Ag–Ag": 3.41, "Hf–Hf": 3.41, "Ag–Hf": 3.94}, "lowest_mixture_of_other_formulas": [{"formula": "Ag7Hf6F31", "space_group": "R-3", "share_of_atoms": 0.815, "formation_energy_eV_per_atom": -3.18, "structure_is_by_analogy": true}, {"formula": "AgF", "space_group": "P6_3/mmc", "share_of_atoms": 0.185, "formation_energy_eV_per_atom": -1.159, "structure_is_from": "our own calculations"}], "energy_above_that_mixture_meV_per_atom": 7}, "notes_on_the_results": {"notes": ["Through its 9 F, Ag shares faces with 5 Ag, edges with 6 Hf, and corners with 6 Ag. Through its 9 F, Hf shares faces with 2 Hf, and edges with 12 Ag.", "The crystal lies 15 meV per atom above another structure of this formula, one built by analogy with a form of K₂HfF₆, in space group C2/c. That structure has a formation energy of −2.814 eV per atom and 13.0 Å³ per atom, and is listed with 18 atoms in its primitive cell. On its own mesh of k-points, that structure's gap is 2.6 eV in r²SCAN.", "The AgF in the mixture lies 20 meV per atom below a measured form, which is in space group Fm-3m (COD 9008598).", "No moments survive from a start with parallel spins.", "The band gap is indirect, from A to Γ. The least direct gap lies at Γ."]}, "run_times": {"relaxation_and_ground_state": ["The learned potential PET-MAD, first guess at the structure, which DFT may not use (9 atoms): 13 s on 4 vCPUs (AMD EPYC).", "r²SCAN single point, 3 runs (9 atoms): from 6 s (96 k-points) to 8 s (112 k-points, spin-polarised) on 4 vCPUs (AMD EPYC), summing to 21 s.", "r²SCAN relaxation (9 atoms, 112 k-points, 6 steps): 7 s on 4 vCPUs (AMD EPYC).", "r²SCAN single point with band energies, 3 runs (9 atoms, 112 k-points): from 5 s (bands at 12 k-points) to 8 s (bands at 18 k-points) on 4 vCPUs (AMD EPYC), summing to 20 s.", "r²SCAN+SOC single point with band energies (9 atoms, 96 k-points, bands at 10 k-points): 15 s on 4 vCPUs (AMD EPYC).", "r²SCAN+SOC single point with band energies (9 atoms, 96 k-points, with a search for the band edges over many further k-points): 29 s on 16 vCPUs (Intel Xeon).", "Together these used 13 vCPU-minutes."]}}